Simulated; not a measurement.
{"formula": "WRu3", "space_group": "P-6m2", "property": "phonon spectrum", "method": {"name": "harmonic phonons by finite displacements in r²SCAN", "program": "The DFT code for the forces and phonopy 4.13 for the interpolation, with our own scripts for the force constants and sums", "known_error": "In our tests on crystals that r²SCAN makes metals without moments, the entropy at 298 K was typically 2% from the measured one and at worst 13% too low (13 crystals), the highest optical frequency at Γ, without any longitudinal shift, typically 4% and at worst 14% (14), and the zone's boundary wasn't tested."}, "notes": ["The force constants are from frozen waves at 8 distinct wavevectors, on a superlattice that is at least 10 Å across.", "The electrons are smeared by 0.15 eV, which weakens any anomaly that comes from the Fermi surface.", "The sums over the modes are given whether or not the crystal survives to each temperature, and leave out anharmonicity, thermal expansion and the electrons' part.", "The k-points can move a metal's low modes far: in our tests a denser mesh raised one by half in one metal, and made a large imaginary one real in another.", "An instability that the Fermi surface causes between the calculated wavevectors could be missed, as could a weak one to a uniform strain.", "The Debye temperature is that of a Debye spectrum with the same mean frequency, and can lie far from the usual one, which rests on the sound waves.", "The dispersion's lines are in the reciprocal axes of the conventional cell, and run from Γ up to the wave that doubles the primitive cell. A point with * is interpolated, which is least sure for the lowest branches, and can make a real mode imaginary.", "The values leave out spin–orbit coupling."], "caution": "The crystal's structure or ground state is in some doubt; see the notes after the results.", "values": {"has_imaginary_modes": false, "highest_frequency_cm-1": 241, "optical_frequencies_at_gamma_cm-1": [83, 83, 99, 99, 176, 177, 177, 196, 213], "frequencies_at_zone_boundary_cm-1": {"A": [55, 55, 57, 57, 112, 112, 113, 125, 176, 176, 178, 228], "L": [81, 119, 130, 135, 151, 166, 167, 194, 195, 214, 224, 232], "M": [114, 116, 139, 141, 151, 168, 181, 194, 198, 215, 232, 233]}, "dispersion_cm-1": {"(ζ, 0, 0)": {"ζ = 0": [0, 0, 0, 83, 83, 99, 99, 175, 177, 177, 196, 213], "ζ = 1/8*": [46, 53, 95, 95, 124, 124, 138, 175, 179, 186, 215, 215], "ζ = 1/4": [71, 99, 126, 146, 149, 158, 170, 187, 192, 198, 229, 240], "ζ = 3/8*": [102, 115, 138, 147, 151, 169, 191, 191, 200, 205, 235, 237], "ζ = 1/2": [114, 116, 139, 141, 151, 168, 181, 194, 198, 215, 232, 233]}, "(ζ, ζ, 0)": {"ζ = 0": [0, 0, 0, 83, 83, 99, 99, 175, 177, 177, 196, 213], "ζ = 1/6*": [77, 109, 142, 147, 153, 178, 180, 187, 191, 215, 229, 237], "ζ = 1/4": [111, 128, 138, 164, 176, 184, 192, 201, 208, 224, 226, 229], "ζ = 1/3*": [108, 135, 174, 177, 182, 183, 198, 199, 204, 218, 219, 230], "ζ = 1/2": [114, 116, 139, 141, 151, 168, 181, 194, 198, 215, 232, 233]}, "(0, 0, ζ)": {"ζ = 0": [0, 0, 0, 83, 83, 99, 99, 175, 177, 177, 196, 213], "ζ = 1/8*": [16, 16, 30, 80, 80, 102, 102, 174, 176, 176, 189, 217], "ζ = 1/4*": [31, 31, 60, 74, 74, 106, 106, 166, 176, 176, 181, 223], "ζ = 3/8*": [45, 45, 66, 66, 90, 110, 110, 145, 176, 176, 179, 226], "ζ = 1/2": [55, 55, 57, 57, 112, 112, 113, 125, 176, 176, 178, 228]}}, "density_of_states": {"bin_width_cm-1": 20, "percent_of_modes": [0, 0, 1, 2, 6, 8, 11, 12, 13, 18, 12, 16, 0]}, "mean_frequency_cm-1": 168, "mean_frequency_by_element_cm-1": {"W": 135, "Ru": 179}, "debye_temperature_of_the_mean_frequency_K": 322, "widest_gap_cm-1": 0, "zero_point_energy_meV_per_atom": 31.2, "vibrational_free_energy_meV_per_atom": {"50 K": 31, "100 K": 28, "200 K": 11, "298 K": -18, "600 K": -147, "1000 K": -379}, "vibrational_entropy_J_per_K_mol_atoms": {"50 K": 2.2, "100 K": 9.6, "200 K": 23.0, "298 K": 32.1, "600 K": 49.0, "1000 K": 61.6}, "isochoric_heat_capacity_J_per_K_mol_atoms": {"50 K": 5.9, "100 K": 15.6, "200 K": 22.0, "298 K": 23.5, "600 K": 24.6, "1000 K": 24.8}, "isochoric_specific_heat_at_298_K_J_per_g_K": 0.193, "mean_on_site_force_constant_N_per_m": {"W": 226, "Ru": 200}, "rms_displacement_along_one_axis_at_298_K_Å": {"W": 0.06, "Ru": 0.055}, "rms_displacement_along_one_axis_at_0_K_Å": {"W": 0.028, "Ru": 0.032}, "rms_displacement_by_axis_at_298_K_Å": {"W": {"c": 0.06, "perpendicular to c": 0.06}, "Ru": {"c": 0.057, "perpendicular to c": 0.054}}}, "structure": {"cell": {"a": 2.737, "c": 8.707}, "sites": [["W", "1a", 0, 0, 0], ["Ru", "1b", 0, 0, 0.5], ["Ru", "2h", "1/3", "2/3", 0.2563]], "relaxed_in": "r²SCAN", "starting_structure": "an ordered model of a disordered alloy, made by putting other elements into a structure from the Materials Project or the Crystallography Open Database and relaxing it with the learned potential PET-OMat"}, "ground_state": {"method": "r²SCAN", "program": "dft", "energy_above_hull_meV_per_atom": 131, "magnetic_order": "none"}, "notes_on_the_results": {"notes": ["The zone's boundary is listed only where a wave doubles the cell. The softest mode there has 84% of its kinetic energy on W and 16% on Ru, and moves the atoms mostly perpendicular to c. W moves furthest.", "The spectrum has no gap wider than 6 cm⁻¹.", "The remaining notes are on the crystal's structure and ground state.", "The crystal lies 131 meV per atom above another structure of this formula, one from the Materials Project in space group P6_3/mmc."]}, "run_times": {"this_property": ["r²SCAN single point (4 atoms, 3,456 k-points): 18 s on 4 vCPUs (AMD EPYC).", "r²SCAN single point, 31 runs: from 18 s (4 atoms, 3,456 k-points) to 2.1 min (16 atoms, 864 k-points) on 16 vCPUs (AMD EPYC), summing to 36 min.", "phonopy, phonon spectrum and thermal properties from given force constants (4 atoms): 1 s on 4 vCPUs (AMD EPYC).", "phonopy, phonon density of states from given force constants (4 atoms): 2 s on 4 vCPUs (AMD EPYC).", "phonopy, phonon dispersion from given force constants (4 atoms): 2 s on 4 vCPUs (AMD EPYC).", "Together these used 9.5 vCPU-hours."]}}